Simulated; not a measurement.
{"formula": "La3Zn2Ge2", "space_group": "Immm", "property": "magnetic moments under pressure", "method": {"name": "r²SCAN, from cells of slightly less and more volume with the shape and atoms relaxed, at 0 K", "program": "dft", "known_error": "In our tests of r²SCAN on three strongly magnetic metals, the net moment's fall with pressure was within 12% of the measured one in two of them, but three times too small in YFe₂, and in 29 crystals whose d ln m/d ln V was 1 or more, another meta-GGA found no magnetic order in half, and typically differed by a factor of two in the rest."}, "caution": "The crystal's structure or ground state is in some doubt; see the notes after the results.", "values": {"log_moment_slope_with_log_volume": 0.01, "hydrostatic_bulk_modulus_GPa": 64.4}, "structure": {"cell": {"a": 4.229, "b": 4.463, "c": 18.922}, "sites": [["La", "2a", 0, 0, 0], ["La", "4j", 0.5, 0, 0.1861], ["Zn", "4i", 0, 0, 0.4357], ["Ge", "4j", 0.5, 0, 0.3601]], "relaxed_in": "r²SCAN", "starting_structure": "a calculated one from the Alexandria database"}, "ground_state": {"method": "r²SCAN", "program": "dft", "energy_above_hull_meV_per_atom": 8, "magnetic_order": "antiferromagnetic"}, "notes_on_the_results": {"notes": ["With 2% less and more volume (steps of 0.02 in ln V), and the shape and atoms relaxed, in the same magnetic order, the pressure changes by +1.34 and −1.24 GPa, which is a bulk modulus of 64.4 GPa. Each 1% of volume changes a by 0.29%, b by 0.39% and c by 0.32%.", "The integral of the spin density's size, which is 0.28 μB per atom, changes by −0.22% when squeezed and by −0.19% when stretched, so d ln m/d ln V is 0.01.", "The remaining notes are on the crystal's structure and ground state.", "Only some starts reach its moments, and DFT often gives such a metal moments that the real one lacks, so this one's may not be real."]}, "run_times": {"this_property": ["r²SCAN relaxation in a fixed cell, 6 runs (14 atoms, 252 k-points, spin-polarised): from 34 s (1 step) to 75 s (4 steps) on 16 vCPUs (AMD EPYC), summing to 4.8 min."]}}